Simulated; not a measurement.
{"material": "Zr₅Si₃ on BeTe(110)", "family": "semiconductors under one contact", "design": {"semiconductor": "BeTe", "face": "(110)", "contact": "Zr5Si3"}, "name": "Zr₅Si₃ on BeTe(110)", "semiconductor": "BeTe", "semiconductor_face": "(110)", "contact": "Zr5Si3", "contact_structure": "Mn₅Si₃ type", "contact_space_group": "P6_3/mcm", "spin": "none, so any magnetic order is left out", "terminating_element": null, "segregated_element": null, "method": "Periodic cells of alternating semiconductor and contact, each with two interfaces and its own orientation of the contact, which takes the strain. The learned potential PET-MAD chose each cell's endings and arrangement. Our DFT code then relaxed all but the semiconductor's middle in r²SCAN (PAW, 480 eV). A barrier joins r²SCAN's Fermi level to the bulk's HSE06 band edges through the electrostatic potential in that middle, with spin–orbit coupling in the valence edge. It and the interface energy are means of the cell's two interfaces. The interface energy is against the bulk semiconductor and the strained contact, whose strain energy is the learned potential's, at the chemical potentials given, which are in the middle of any range that is left free, and against the pure element for any added atoms. That with no reservoir has each cell at the potentials that favour it least, of those that the two crystals allow. A relaxation has settled once its forces are under 0.12 eV/Å and the next step promises under 0.03 eV, or once they are under 0.35 eV/Å and two steps have gained under 0.03 eV.", "check_against_measurements": {"summary": "The calculated electron barriers were compared with 84 published values, for cleanly laid metals and a few silicides on 16 semiconductors, and their difference between two semiconductors under one contact was 0.42 eV off (root mean square), or 0.38 eV without two partly finished cases. Diamond, SiC, GaN and ZnO were then set aside, as their barriers had been 0.6 to 1.2 eV off in separate checks of changing the contact, and on the other eleven it was 0.30 eV off, against 0.58 eV for predicting none, with barriers that were 0.16 eV too low on average, and nearly 0.4 eV on ZnS, ZnTe and CdTe. The difference between two contacts on one III–V crystal was worse than predicting none, and so was that between two nitrides or other such compounds on Si or Ge. On Ge, counting a later comparison, six of the seven contacts that were calculated under 0.35 eV measure 0.49 to 0.60. The ordered alloys, InAs, GaSb, AlSb, AlP, BP, BAs, BeTe, CdSe, the polar faces of CdS, compound contacts on any of these but Si and Ge, hole barriers, interface energies and the effect of changing the face are unchecked.", "properties": {"electron barrier": {"bar": "missed, with an error in a change of 0.42 eV, against a bar of 0.40 and 1.50 for predicting no change, once two partly finished cases are counted", "least_change_taken_as_resolved": "0.45 eV"}}, "failed": {"a barrier's change between two contacts on one III–V crystal": "an error in a change of 0.22 eV, against a bar of 0.40 and 0.17 for predicting no change", "a barrier's change between two nitrides or other such compounds on Si or Ge": "an error in a change of 0.36 eV, against a bar of 0.40 and 0.26 for predicting no change"}}, "notes": ["every interface is clean and at 0 K; the search lets the outer 3 to 4 Å of each crystal mix, which for a reactive metal can take up most or all of the contact, as that may be only 11 Å thick", "the search is short and can miss the lowest arrangement, and the barriers have no image lowering or band bending", "the k-mesh is shifted to leave out the zone's centre, so states at a band's very edge aren't sampled; a negative barrier means that the Fermi level lies in the band, and its size is rough", "VASP supplied the band edges' small steps from the k-mesh to the true extrema, and the spin–orbit shift"], "caution": "Some of these results are doubtful; see the notes after them.", "electron_barrier_eV": 1.31, "hole_barrier_eV": 1.09, "hse06_band_gap_eV": 2.41, "interface_energy_J_per_m2": 0.12, "interface_energy_with_no_reservoir_J_per_m2": 1.11, "values_are": "means over the cells", "cells_without_a_result": 0, "barrier_standard_error_eV": 0.26, "barrier_standard_error_is": "from the difference between a cell's two interfaces", "chemical_potentials_against_the_elements_eV": {"Be": -0.47, "Te": -0.47, "Zr": -0.7, "Si": -1.17}, "cells": [{"contact_face": "(10-10)", "contact_strains_percent": [1.6, 0.1], "area_angstrom2": 45.3, "formula": "Be22Si12Te28Zr24", "electron_barrier_eV": 1.31, "hole_barrier_eV": 1.09, "interface_energy_J_per_m2": 0.12, "rough_electron_barriers_at_the_semiconductors_upper_and_lower_faces_from_the_field_in_its_middle_eV": [1.57, 1.06], "k_mesh": [6, 4, 1], "largest_force_eV_per_angstrom": 0.113, "relaxation_settled": true, "thickest_mixed_layer_angstrom": 1.6, "contact_atoms": 36, "contact_atoms_over_3.6_angstrom_from_the_semiconductors": 22, "structure_from_the_learned_potential": {"lattice_angstrom": [[0.0, 5.66, 0.0], [-8.005, 0.0, 0.0], [-2.829, 0.044, 41.804]], "species": ["Si", "Si", "Zr", "Zr", "Zr", "Zr", "Zr", "Zr", "Te", "Te", "Te", "Te", "Te", "Be", "Be", "Be", "Be", "Te", "Te", "Te", "Te", "Be", "Be", "Te", "Te", "Be", "Be", "Te", "Te", "Be", "Be", "Te", "Te", "Be", "Be", "Te", "Te", "Be", "Be", "Te", "Te", "Be", "Be", "Te", "Te", "Be", "Be", "Te", "Te", "Be", "Be", "Be", "Te", "Be", "Te", "Te", "Te", "Zr", "Zr", "Te", "Zr", "Zr", "Si", "Si", "Zr", "Zr", "Zr", "Zr", "Si", "Si", "Si", "Si", "Zr", "Zr", "Zr", "Zr", "Si", "Zr", "Zr", "Si", "Zr", "Zr", "Zr", "Zr", "Si", "Si"], "cartesian_positions_angstrom": [[-6.344, 5.76, -15.778], [-1.497, 2.869, -15.769], [-3.919, 4.314, -15.453], [-3.922, 1.486, -15.439], [-6.955, 2.89, -14.89], [-0.87, 5.734, -14.851], [-5.885, 0.215, -13.148], [-1.988, 2.758, -13.112], [-3.011, 5.652, -12.942], [-4.851, 2.967, -12.937], [-7.948, 4.341, -12.053], [-1.986, 1.566, -10.05], [-6.052, 1.34, -10.052], [-0.078, 5.7, -9.893], [-3.975, 0.308, -9.6], [-6.02, 2.826, -8.015], [-1.97, 2.841, -7.967], [-0.005, 4.234, -7.994], [-3.99, 4.207, -8.016], [-6.004, 1.415, -6.004], [-2.001, 1.415, -6.004], [-4.002, 0.0, -6.004], [0.0, 0.0, -6.004], [-4.002, 4.245, -4.002], [0.0, 4.245, -4.002], [-2.001, 2.83, -4.002], [-6.004, 2.83, -4.002], [-2.001, 1.415, -2.001], [-6.004, 1.415, -2.001], [0.0, 0.0, -2.001], [-4.002, 0.0, -2.001], [0.0, 4.245, 0.0], [-4.002, 4.245, 0.0], [-6.004, 2.83, 0.0], [-2.001, 2.83, 0.0], [-6.004, 1.415, 2.001], [-2.001, 1.415, 2.001], [-4.002, 0.0, 2.001], [0.0, 0.0, 2.001], [-4.002, 4.245, 4.002], [0.0, 4.245, 4.002], [-2.001, 2.83, 4.002], [-6.004, 2.83, 4.002], [-2.001, 1.415, 6.004], [-6.004, 1.415, 6.004], [0.0, 0.0, 6.004], [-4.002, 0.0, 6.004], [-0.034, 4.203, 7.981], [-3.965, 4.259, 8.036], [-5.974, 2.904, 7.933], [-2.028, 2.778, 8.06], [-0.047, 5.781, 9.8], [-5.996, 1.398, 9.809], [-4.025, 5.616, 10.086], [-2.02, 1.472, 10.194], [-7.755, 4.76, 12.011], [-4.235, 3.938, 12.108], [-6.527, 1.791, 12.651], [-1.566, 2.917, 12.984], [-3.013, 0.965, 14.226], [-0.478, 5.656, 14.83], [-4.786, 3.153, 14.926], [-7.581, 2.833, 14.91], [-5.838, 0.356, 14.983], [-1.73, 2.865, 16.567], [-3.778, 5.735, 16.772], [-6.754, 1.55, 17.271], [-6.724, 4.383, 17.19], [-4.296, 2.956, 17.6], [-1.161, 5.726, 17.559], [-0.319, 2.975, 19.097], [-5.2, 5.773, 19.157], [-2.742, 4.354, 19.513], [-2.734, 1.519, 19.496], [-5.738, 2.951, 20.068], [-7.769, 5.771, 20.063], [-3.632, 2.941, 21.81], [-0.789, 2.942, 21.802], [-4.704, 5.77, 21.821], [-1.86, 5.769, 21.813], [-5.74, 2.938, 23.561], [-7.758, 5.768, 23.562], [-2.748, 1.528, 24.115], [-2.747, 4.356, 24.134], [-0.315, 2.936, 24.498], [-5.176, 5.777, 24.511]]}, "structure_relaxed_in_r2scan": {"lattice_angstrom": [[0.0, 5.66, 0.0], [-8.005, 0.0, 0.0], [-2.827, 0.026, 41.825]], "species": ["Si", "Si", "Zr", "Zr", "Zr", "Zr", "Zr", "Zr", "Te", "Te", "Te", "Te", "Te", "Be", "Be", "Be", "Be", "Te", "Te", "Te", "Te", "Be", "Be", "Te", "Te", "Be", "Be", "Te", "Te", "Be", "Be", "Te", "Te", "Be", "Be", "Te", "Te", "Be", "Be", "Te", "Te", "Be", "Be", "Te", "Te", "Be", "Be", "Te", "Te", "Be", "Be", "Be", "Te", "Be", "Te", "Te", "Te", "Zr", "Zr", "Te", "Zr", "Zr", "Si", "Si", "Zr", "Zr", "Zr", "Zr", "Si", "Si", "Si", "Si", "Zr", "Zr", "Zr", "Zr", "Si", "Zr", "Zr", "Si", "Zr", "Zr", "Zr", "Zr", "Si", "Si"], "cartesian_positions_angstrom": [[-6.342, 5.793, -15.811], [-1.511, 2.877, -15.794], [-3.927, 4.329, -15.468], [-3.924, 1.499, -15.462], [-6.981, 2.93, -14.853], [-0.858, 5.746, -14.81], [-5.898, 0.271, -13.184], [-1.98, 2.728, -13.14], [-3.031, 5.653, -12.92], [-4.848, 2.986, -12.92], [-7.95, 4.358, -12.089], [-1.964, 1.555, -10.04], [-6.049, 1.349, -10.035], [-0.059, 5.671, -9.933], [-3.964, 0.298, -9.631], [-6.02, 2.817, -8.03], [-1.964, 2.834, -7.981], [-0.002, 4.235, -7.987], [-3.988, 4.214, -8.012], [-6.004, 1.415, -6.004], [-2.001, 1.415, -6.004], [-4.002, 0.0, -6.004], [0.0, 0.0, -6.004], [-4.002, 4.245, -4.002], [0.0, 4.245, -4.002], [-2.001, 2.83, -4.002], [-6.004, 2.83, -4.002], [-2.001, 1.415, -2.001], [-6.004, 1.415, -2.001], [0.0, 0.0, -2.001], [-4.002, 0.0, -2.001], [0.0, 4.245, 0.0], [-4.002, 4.245, 0.0], [-6.004, 2.83, 0.0], [-2.001, 2.83, 0.0], [-6.004, 1.415, 2.001], [-2.001, 1.415, 2.001], [-4.002, 0.0, 2.001], [0.0, 0.0, 2.001], [-4.002, 4.245, 4.002], [0.0, 4.245, 4.002], [-2.001, 2.83, 4.002], [-6.004, 2.83, 4.002], [-2.001, 1.415, 6.004], [-6.004, 1.415, 6.004], [0.0, 0.0, 6.004], [-4.002, 0.0, 6.004], [-0.038, 4.197, 7.964], [-3.979, 4.262, 8.014], [-5.975, 2.891, 7.949], [-2.042, 2.792, 8.039], [-0.058, 5.774, 9.768], [-6.012, 1.385, 9.821], [-4.034, 5.604, 10.075], [-2.038, 1.446, 10.104], [-7.826, 4.846, 12.015], [-4.208, 4.01, 12.114], [-6.428, 1.746, 12.706], [-1.47, 2.823, 12.898], [-3.003, 1.077, 14.306], [-0.433, 5.667, 14.84], [-4.787, 3.25, 14.942], [-7.558, 2.827, 14.952], [-5.831, 0.418, 15.041], [-1.756, 2.891, 16.554], [-3.771, 5.709, 16.8], [-6.744, 1.561, 17.306], [-6.724, 4.378, 17.204], [-4.299, 2.972, 17.656], [-1.141, 5.716, 17.603], [-0.324, 2.984, 19.106], [-5.198, 5.765, 19.172], [-2.736, 4.353, 19.539], [-2.731, 1.517, 19.512], [-5.739, 2.95, 20.103], [-7.758, 5.774, 20.106], [-3.62, 2.932, 21.827], [-0.793, 2.95, 21.818], [-4.708, 5.766, 21.836], [-1.878, 5.779, 21.833], [-5.752, 2.933, 23.552], [-7.751, 5.776, 23.552], [-2.749, 1.532, 24.131], [-2.749, 4.357, 24.137], [-0.325, 2.938, 24.523], [-5.168, 5.77, 24.54]]}}], "notes_on_the_results": {"notes": ["in cell 1 the two interfaces together are rich in the semiconductor's anions, as the search could choose among a face's endings and add atoms; a real contact with fewer to draw on could have another barrier", "in its cell the two crystals have mixed, so the interface isn't abrupt: the barrier there is that of the mixed layer found, and not of the contact's own crystal and face, and the interface energy includes the heat of that reaction, as far as this thin cell and short search let it go", "the search could add or remove atoms at the chemical potentials given, as if from a reservoir, and the interface energy includes what that gained; had the two crystals been their only source, with pure elements left over, the same cells would give 1.11 J/m², or less if those elements reacted in turn"]}, "run_times": ["structure search with the learned potential PET-MAD (86 atoms): 573 s on 16 vCPUs (AMD EPYC).", "r²SCAN relaxation in our DFT code (86 atoms): 60 s on 16 vCPUs (AMD EPYC).", "r²SCAN single point in our DFT code (86 atoms): 376 s on 16 vCPUs (Intel Xeon)."]}